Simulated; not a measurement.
{"formula": "BaAgAuF6", "space_group": "C2", "property": "infrared spectrum", "method": {"name": "r²SCAN, from the harmonic vibrations at Γ and the Born charges", "program": "dft", "known_error": "In our tests of r²SCAN on 200 measured infrared and Raman lines of 41 crystals, half of the frequencies were within 1.6% and nine in ten within 7%, soft ones worst, but no intensity was compared with a measurement."}, "notes": ["By symmetry, the optical modes are 11A + 13B, seen in both Raman and infrared spectra.", "Only a few kinds of bond are examined in naming a mode's motion, so it may also stretch others.", "The lines are at their harmonic, transverse frequencies. Stability away from Γ wasn't calculated. Intensities are areas, averaged over directions and for a mole of the formula as it's written. A relative one has the largest as 100. Brackets give the direction of the field that is absorbed. Only the main shares of the kinetic energy are given.", "The values leave out spin–orbit coupling.", "The remaining notes are on the crystal's structure and ground state.", "r²SCAN puts Cu's and Ag's filled d levels too high, so such a compound's gap is typically 1 to 2 eV too narrow, and can close."], "caution": "Some of these results are doubtful; see the notes after them.", "values": {"infrared_active_lines": 24, "strongest_line_cm-1": 582, "its_intensity_km_per_mol": 368, "total_intensity_km_per_mol": 1640, "highest_polar_longitudinal_frequency_cm-1": 624, "lines": [{"frequency_cm-1": 55, "symmetry": "B (⊥ b)", "relative_intensity": 4, "raman_active": true, "kinetic_energy": "Ba 56%, F 21%"}, {"frequency_cm-1": 58, "symmetry": "B (⊥ b)", "relative_intensity": 9, "raman_active": true, "kinetic_energy": "F 39%, Au 25%, Ag 24%"}, {"frequency_cm-1": 63, "symmetry": "A (∥ b)", "relative_intensity": 0, "raman_active": true, "kinetic_energy": "F 64%, Ba 26%"}, {"frequency_cm-1": 76, "symmetry": "A (∥ b)", "relative_intensity": 0, "raman_active": true, "kinetic_energy": "F 40%, Ba 39%"}, {"frequency_cm-1": 77, "symmetry": "B (⊥ b)", "relative_intensity": 3, "raman_active": true, "kinetic_energy": "F 57%, Ag 26%, Ba 16%"}, {"frequency_cm-1": 80, "symmetry": "B (⊥ b)", "relative_intensity": 2, "raman_active": true, "kinetic_energy": "F 86%"}, {"frequency_cm-1": 117, "symmetry": "B (⊥ b)", "relative_intensity": 2, "raman_active": true, "kinetic_energy": "Ag 59%, Au 24%, F 17%"}, {"frequency_cm-1": 121, "symmetry": "A (∥ b)", "relative_intensity": 0, "raman_active": true, "kinetic_energy": "Ag 56%, Au 23%, F 21%"}, {"frequency_cm-1": 135, "symmetry": "A (∥ b)", "relative_intensity": 16, "raman_active": true, "kinetic_energy": "F 85%"}, {"frequency_cm-1": 138, "symmetry": "B (⊥ b)", "relative_intensity": 23, "raman_active": true, "kinetic_energy": "Ba 54%, F 33%"}, {"frequency_cm-1": 155, "symmetry": "A (∥ b)", "relative_intensity": 32, "raman_active": true, "kinetic_energy": "F 94%"}, {"frequency_cm-1": 164, "symmetry": "B (⊥ b)", "relative_intensity": 45, "raman_active": true, "kinetic_energy": "F 88%"}, {"frequency_cm-1": 174, "symmetry": "B (⊥ b)", "relative_intensity": 8, "raman_active": true, "kinetic_energy": "F 94%"}, {"frequency_cm-1": 190, "symmetry": "A (∥ b)", "relative_intensity": 3, "raman_active": true, "kinetic_energy": "F 87%"}, {"frequency_cm-1": 218, "symmetry": "A (∥ b)", "relative_intensity": 2, "raman_active": true, "kinetic_energy": "F 100%"}, {"frequency_cm-1": 228, "symmetry": "B (⊥ b)", "relative_intensity": 5, "raman_active": true, "kinetic_energy": "F 89%"}, {"frequency_cm-1": 243, "symmetry": "A (∥ b)", "relative_intensity": 6, "raman_active": true, "kinetic_energy": "F 89%"}, {"frequency_cm-1": 263, "symmetry": "B (⊥ b)", "relative_intensity": 28, "raman_active": true, "kinetic_energy": "F 88%"}, {"frequency_cm-1": 315, "symmetry": "A (∥ b)", "relative_intensity": 0, "raman_active": true, "kinetic_energy": "F 100%"}, {"frequency_cm-1": 365, "symmetry": "B (⊥ b)", "relative_intensity": 82, "raman_active": true, "kinetic_energy": "F 78%, Ag 21%"}, {"frequency_cm-1": 495, "symmetry": "A (∥ b)", "relative_intensity": 0, "raman_active": true, "kinetic_energy": "F 100%", "motion": "stretches Au–F"}, {"frequency_cm-1": 558, "symmetry": "A (∥ b)", "relative_intensity": 1, "raman_active": true, "kinetic_energy": "F 100%", "motion": "stretches Au–F"}, {"frequency_cm-1": 582, "symmetry": "B (⊥ b)", "relative_intensity": 100, "raman_active": true, "kinetic_energy": "F 85%, Au 15%", "motion": "stretches Au–F"}, {"frequency_cm-1": 600, "symmetry": "B (⊥ b)", "relative_intensity": 70, "raman_active": true, "kinetic_energy": "F 84%, Au 16%", "motion": "stretches Au–F"}]}, "structure": {"cell": {"a": 8.049, "b": 5.783, "c": 7.74, "beta": 120.33}, "sites": [["Ag", "2a", 0, 0, 0], ["Ba", "2b", 0, 0.7014, 0.5], ["Au", "2a", 0, 0.5026, 0], ["F", "4c", 0.134, 0.9891, 0.3207], ["F", "4c", 0.1599, 0.5063, 0.8777], ["F", "4c", 0.2217, 0.5043, 0.2668]], "relaxed_in": "r²SCAN", "starting_structure": "a calculated one from the Alexandria database"}, "ground_state": {"method": "r²SCAN", "program": "dft", "energy_above_hull_meV_per_atom": 73, "magnetic_order": "none"}, "notes_on_the_results": {"notes": ["The second strongest line, at 365 cm⁻¹, is 82% as strong as the strongest, so a small error could make them change places.", "The Born charges, as means over directions and each element's atoms, are 1.07 for Ag, 2.80 for Ba, 2.06 for Au and −0.99 for F. A line's dipole needn't follow from the mean Born charges, since their principal values run from 0.69 to 1.79 for Ag, from 1.12 to 3.20 for Au and from −1.99 to −0.08 for F.", "The stiffness against its softest strain is too small, or too uncertain, to tell whether the structure is mechanically stable.", "The remaining notes are on the crystal's structure and ground state.", "The crystal's relaxation began in space group P1 with 9 atoms in the primitive cell, and ended within 0.03 Å of the higher symmetry of space group C2."]}, "run_times": {"this_property": ["r²SCAN DFPT Γ-point phonons, permittivity and Born charges with their ground state (9 atoms, 196 k-points, further k-points of its own for the field's response): 73 s on 16 vCPUs (AMD EPYC)."]}}